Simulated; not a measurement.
{"formula": "Sn4As3", "space_group": "R-3m", "property": "relaxed structure and ground state", "method": {"name": "MS2", "program": "VASP 6.6.1", "in_general": "The crystal is relaxed with density functional theory in VASP, a plane-wave PAW code, using MS2, a meta-GGA functional, with spin. DFT starts from a learned potential's guess (PET-MAD or PET-OMat) where that lies near the starting structure, and from the starting structure too where the guess goes far. A few collinear magnetic orders are tried wherever a moment survives, and the relaxation keeps the starting symmetry unless such an order lowers it. All this is at 0 K, for perfectly ordered crystals, without zero-point energy, spin–orbit coupling, a Hubbard U or long-range dispersion forces. VASP gives the energies, forces and stresses, and our own optimiser moves the atoms and the cell, with the stress corrected for the finite cutoff. In our tests, runs on one structure settled in states up to 0.17 eV per atom apart, and volumes were up to 8% too small."}, "structure": {"cell": {"a": 4.074, "c": 35.828}, "sites": [["Sn", "6c", 0, 0, 0.1363], ["Sn", "6c", 0, 0, 0.2885], ["As", "3a", 0, 0, 0], ["As", "6c", 0, 0, 0.4297]], "relaxed_in": "MS2", "starting_structure": "a calculated one from the Materials Project", "before_relaxation": {"space_group": "R-3m", "cell": {"a": 4.113, "c": 36.492}, "sites": [["Sn", "6c", 0, 0, 0.1352], ["Sn", "6c", 0, 0, 0.2891], ["As", "3a", 0, 0, 0], ["As", "6c", 0, 0, 0.43]]}}, "values": {"volume_Å3_per_atom": 24.52, "density_g_per_cm3": 6.77, "formation_energy_eV_per_atom": -0.074, "band_gap_eV": 0.0, "magnetic_order": "none"}, "measured": ["Measured at an unlisted temperature: a = 4.083 Å and c = 36.002 Å (Philosophical Magazine, Serie 7 20, 913, 1935; COD 1010003). Cells that old were often given in kX units, and so may be 0.2% too short. The relaxed volume is 0.9% smaller. Only the cell is compared, since that entry's coordinates are uncertain."], "notes_on_the_results": {"notes": ["Relaxed Sn₄As₃: space group R-3m, 7 atoms in the primitive cell, 24.52 Å³ per atom, 6.77 g/cm³", "Neighbours: Sn1 has 3 As at 2.75 Å and 3 Sn at 3.20 Å. Sn2 has 6 As (3 at 2.85 and 3 at 2.99 Å) [SnAs₆ octahedron]. As1 has 6 Sn at 2.85 Å. As2 has 6 Sn (3 at 2.75 and 3 at 2.99 Å).", "Formation energy: −0.074 eV per atom, from white Sn (space group I4_1/amd; MS2 puts this form 43 meV per atom lower than grey Sn) and grey As (space group R-3m).", "Magnetism: no moments survive from a start with parallel spins.", "Band gap (MS2): none, so it is a metal. The density of states at the Fermi level, averaged over about 0.1 eV, is 0.25 per eV per atom."]}, "run_times": {"this_calculation": ["The learned potential PET-MAD, first guess at the structure, which DFT may not use (7 atoms): 8 s on 4 vCPUs (AMD EPYC).", "VASP, MS2 single point, 2 runs (7 atoms): 2.1 min (49 k-points, spin-polarised, light settings) and 12 min (338 k-points) on 4 vCPUs (AMD EPYC).", "The learned potential PET-OMat, finite-difference Hessian to precondition DFT's relaxation, 2 runs (7 atoms): 11 to 12 s each on 4 vCPUs (AMD EPYC).", "VASP, MS2 relaxation, 2 runs (7 atoms): 5.9 min (338 k-points, 4 steps) and 9.9 min (98 k-points, 6 steps) on 16 vCPUs.", "VASP, MS2 single point with band energies (7 atoms, 338 k-points, bands at 88 k-points): 3.8 min on 16 vCPUs (AMD EPYC).", "Together these used 6.2 vCPU-hours."]}}